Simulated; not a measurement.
{"formula": "GdSbS", "space_group": "P4/nmm", "property": "band gap", "method": {"name": "HSE06, without phonons or spin–orbit coupling", "program": "dft", "known_error": "In our tests HSE06 left no gap in two magnets that are measured to have one of about 1 eV or more."}, "notes": ["The calculation keeps the crystal's symmetry, so it could miss a gap that needs orbitals or charges to order, or atoms to pair.", "The remaining notes are on the crystal's structure and ground state.", "r²SCAN can choose the wrong magnetic order in a metal."], "structure": {"origin_choice": 2, "cell": {"a": 4.086, "c": 8.729}, "sites": [["Gd", "2c", 0.25, 0.25, 0.3074], ["Sb", "2a", 0.75, 0.25, 0], ["S", "2c", 0.25, 0.25, 0.6261]], "relaxed_in": "r²SCAN", "starting_structure": "a calculated one, made by putting other elements into a structure from the Materials Project or the Crystallography Open Database and relaxing it with the learned potential PET-OMat"}, "values": {"band_gap_eV": 0.0}, "ground_state": {"method": "r²SCAN", "program": "dft", "energy_above_hull_meV_per_atom": 1, "band_gap_eV": 0.0, "band_gap_with_spin_orbit_eV": 0.0, "magnetic_order": "antiferromagnetic"}, "notes_on_the_results": {"notes": ["The valence and conduction bands overlap, by at least 0.23 eV."]}, "run_times": {"this_property": ["HSE06 single point with band energies (12 atoms, 72 k-points, bands at 11 k-points, spin-polarised): 92 s on 16 vCPUs (Intel Xeon).", "PBEsol+U single point (12 atoms, 8 k-points, spin-polarised): 15 s on 4 vCPUs (Intel Xeon).", "HSE06 single point (12 atoms, 72 k-points, spin-polarised): 55 s on 16 vCPUs (Intel Xeon).", "Together these used 40 vCPU-minutes."]}}